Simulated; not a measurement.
{"series": "Core levels after adsorption of the disubstituted silanes, SiH2X2, on Ru(0001), with a quarter layer of O in hcp hollows (2×2)", "what_changes": "the group X", "about": "These values are gathered from the members' own records, and the series may have further members that aren't given here. A pair of members is compared in the methods that have both. The methods disagree on it if two put it in opposite orders, each by more than any stated margin, and it's otherwise too close to tell if one is within that margin. Signs are counted likewise. A percentage is null where the mean size is within the margin. Agreement between methods doesn't show that they're right.", "quantities": [{"quantity": "Si 2p3/2 binding energy from the Fermi level, in eV", "methods_and_checks": ["Plane-wave PAW DFT in VASP 6.6.1, as the difference of total energies with and without a core hole, corrected on a surface for the hole's periodic images. Each functional takes the same structure, which r²SCAN+rVV10 in our DFT code relaxed, mostly from a learned potential's proposal. Each element's binding energies are tied to one measured line, so the functionals' agreement on their size shows little, and it's their changes between members that test them. The runs have a frozen core, and on our test molecules r²SCAN's 2p shifts of Al, Si, P and S were on average 6 to 7% larger than all-electron PySCF's, by up to 0.6 eV, and some metals' were off by as large a share or more. A small shift whose initial- and final-state parts nearly cancel can be off by a larger one. A member with unlike atoms of an element gives the sort that its note names. Unless the quantity names an element, that atom can be of another element from one member to the next, as the one that binds comes first. Outside metals each face has its own zero, its vacuum level, so a change of binding energy between faces includes that of their potentials, and spectra wouldn't show it as it stands. Members can differ in their site and coverage, and their own records have the known errors."], "members": [{"member": "SiH2Cl2", "note": "2p3/2 of Si in SiH2Cl2, bonded to 2 H and 2 Cl; its sort is unchecked against measurements", "r²SCAN": 102.0, "RPBE": 101.88, "PBEsol": 101.77}, {"member": "SiH2I2", "note": "2p3/2 of Si in SiH2I2, bonded to 2 H and 2 I, and to O of the surface; its sort is unchecked against measurements", "r²SCAN": 100.58, "RPBE": 100.54, "PBEsol": 100.52}, {"member": "SiH2(NMe2)2", "note": "2p3/2 of Si in SiH2(NMe2)2, bonded to 2 H and 2 N, and to O and Ru of the surface; its sort is unchecked against measurements", "r²SCAN": 100.43, "RPBE": 100.44, "PBEsol": 100.41}, {"member": "SiH2(NEt2)2", "note": "2p3/2 of Si in SiH2(NEt2)2, bonded to 2 H and 2 N, and to 2 Ru of the surface; its own record has a doubt; its sort is unchecked against measurements", "r²SCAN": 100.6, "RPBE": 100.6, "PBEsol": 100.58}, {"member": "SiH2(NHtBu)2", "note": "2p3/2 of Si in SiH2(NHtBu)2, bonded to 2 H and 2 N; its sort is unchecked against measurements", "r²SCAN": 100.76, "RPBE": 100.75, "PBEsol": 100.67}], "agreement": {"margin": 0.1, "all methods": {"on_each_member's_sign": {"agree": 5, "disagree": 0}, "on_each_pair's_order": {"agree": 7, "disagree": 0, "too_close_to_tell": 3}}, "RPBE against r²SCAN": {"on_each_member's_sign": {"agree": 5, "disagree": 0}, "on_each_pair's_order": {"agree": 8, "disagree": 0, "too_close_to_tell": 2}, "mean_difference": -0.032, "mean_absolute_difference_as_percent_of_the_mean_size": 0.0, "mean_absolute_difference_in_changes_between_members_as_percent_of_their_mean_size": 9.0}, "PBEsol against r²SCAN": {"on_each_member's_sign": {"agree": 5, "disagree": 0}, "on_each_pair's_order": {"agree": 8, "disagree": 0, "too_close_to_tell": 2}, "mean_difference": -0.084, "mean_absolute_difference_as_percent_of_the_mean_size": 0.1, "mean_absolute_difference_in_changes_between_members_as_percent_of_their_mean_size": 14.8}}}, {"quantity": "shift of the named atom's line from the free molecule's, in eV", "methods_and_checks": ["Plane-wave PAW DFT in VASP 6.6.1, as the difference of total energies with and without a core hole, corrected on a surface for the hole's periodic images. Each functional takes the same structure, which r²SCAN+rVV10 in our DFT code relaxed, mostly from a learned potential's proposal. Each element's binding energies are tied to one measured line, so the functionals' agreement on their size shows little, and it's their changes between members that test them. The runs have a frozen core, and on our test molecules r²SCAN's 2p shifts of Al, Si, P and S were on average 6 to 7% larger than all-electron PySCF's, by up to 0.6 eV, and some metals' were off by as large a share or more. A small shift whose initial- and final-state parts nearly cancel can be off by a larger one. A member with unlike atoms of an element gives the sort that its note names. Unless the quantity names an element, that atom can be of another element from one member to the next, as the one that binds comes first. Outside metals each face has its own zero, its vacuum level, so a change of binding energy between faces includes that of their potentials, and spectra wouldn't show it as it stands. Members can differ in their site and coverage, and their own records have the known errors."], "members": [{"member": "SiH2Cl2", "note": "2p3/2 of Si in SiH2Cl2, bonded to 2 H and 2 Cl; counted from free SiH2Cl2's Si bonded to 2 H and 2 Cl; its sort is unchecked against measurements", "r²SCAN": -1.64, "RPBE": -1.79, "PBEsol": -1.66}, {"member": "SiH2I2", "note": "2p3/2 of Si in SiH2I2, bonded to 2 H and 2 I, and to O of the surface; counted from free SiH2I2's Si bonded to 2 H and 2 I; its sort is unchecked against measurements", "r²SCAN": -2.24, "RPBE": -2.28, "PBEsol": -2.15}, {"member": "SiH2(NMe2)2", "note": "2p3/2 of Si in SiH2(NMe2)2, bonded to 2 H and 2 N, and to O and Ru of the surface; counted from free SiH2(NMe2)2's Si bonded to 2 H and 2 N; its sort is unchecked against measurements", "r²SCAN": -0.7, "RPBE": -0.8, "PBEsol": -0.57}, {"member": "SiH2(NEt2)2", "note": "2p3/2 of Si in SiH2(NEt2)2, bonded to 2 H and 2 N, and to 2 Ru of the surface; counted from free SiH2(NEt2)2's Si bonded to 2 H and 2 N; its own record has a doubt; its sort is unchecked against measurements", "r²SCAN": -0.31, "RPBE": -0.4, "PBEsol": -0.18}, {"member": "SiH2(NHtBu)2", "note": "2p3/2 of Si in SiH2(NHtBu)2, bonded to 2 H and 2 N; counted from free SiH2(NHtBu)2's Si bonded to 2 H and 2 N; its sort is unchecked against measurements", "r²SCAN": -0.3, "RPBE": -0.4, "PBEsol": -0.24}], "agreement": {"margin": 0.1, "all methods": {"on_each_member's_sign": {"agree": 5, "disagree": 0}, "on_each_pair's_order": {"agree": 9, "disagree": 0, "too_close_to_tell": 1}}, "RPBE against r²SCAN": {"on_each_member's_sign": {"agree": 5, "disagree": 0}, "on_each_pair's_order": {"agree": 9, "disagree": 0, "too_close_to_tell": 1}, "mean_difference": -0.096, "mean_absolute_difference_as_percent_of_the_mean_size": 9.2, "mean_absolute_difference_in_changes_between_members_as_percent_of_their_mean_size": 4.4}, "PBEsol against r²SCAN": {"on_each_member's_sign": {"agree": 5, "disagree": 0}, "on_each_pair's_order": {"agree": 9, "disagree": 0, "too_close_to_tell": 1}, "mean_difference": 0.078, "mean_absolute_difference_as_percent_of_the_mean_size": 8.3, "mean_absolute_difference_in_changes_between_members_as_percent_of_their_mean_size": 7.1}}}, {"quantity": "shift from the substrate's own line, of a surface atom that the species has changed, in eV", "methods_and_checks": ["Plane-wave PAW DFT in VASP 6.6.1, as the difference of total energies with and without a core hole, corrected on a surface for the hole's periodic images. Each functional takes the same structure, which r²SCAN+rVV10 in our DFT code relaxed, mostly from a learned potential's proposal. Each element's binding energies are tied to one measured line, so the functionals' agreement on their size shows little, and it's their changes between members that test them. The runs have a frozen core, and on our test molecules r²SCAN's 2p shifts of Al, Si, P and S were on average 6 to 7% larger than all-electron PySCF's, by up to 0.6 eV, and some metals' were off by as large a share or more. A small shift whose initial- and final-state parts nearly cancel can be off by a larger one. A member with unlike atoms of an element gives the sort that its note names. Unless the quantity names an element, that atom can be of another element from one member to the next, as the one that binds comes first. Outside metals each face has its own zero, its vacuum level, so a change of binding energy between faces includes that of their potentials, and spectra wouldn't show it as it stands. Members can differ in their site and coverage, and their own records have the known errors."], "members": [{"member": "SiH2Cl2", "note": "3d5/2 of surface Ru bonded to 9 Ru, and to Cl of the species; its sort is unchecked against measurements", "r²SCAN": -0.4, "RPBE": -0.37, "PBEsol": -0.33}, {"member": "SiH2I2", "note": "3d5/2 of surface Ru bonded to 9 Ru, and to I of the species; its sort is unchecked against measurements", "r²SCAN": -0.4, "RPBE": -0.37, "PBEsol": -0.35}, {"member": "SiH2(NMe2)2", "note": "3d5/2 of surface Ru bonded to 9 Ru, and to N of the species; its sort is unchecked against measurements", "r²SCAN": -0.27, "RPBE": -0.26, "PBEsol": -0.23}, {"member": "SiH2(NEt2)2", "note": "3d5/2 of surface Ru bonded to H and 9 Ru, and to Si of the species; its own record has a doubt; its sort is unchecked against measurements", "r²SCAN": -0.2, "RPBE": -0.19, "PBEsol": -0.22}, {"member": "SiH2(NHtBu)2", "note": "3d5/2 of surface Ru bonded to H and 9 Ru; its sort is unchecked against measurements", "r²SCAN": -0.4, "RPBE": -0.37, "PBEsol": -0.36}], "agreement": {"margin": 0.1, "all methods": {"on_each_member's_sign": {"agree": 5, "disagree": 0}, "on_each_pair's_order": {"agree": 5, "disagree": 0, "too_close_to_tell": 5}}, "RPBE against r²SCAN": {"on_each_member's_sign": {"agree": 5, "disagree": 0}, "on_each_pair's_order": {"agree": 6, "disagree": 0, "too_close_to_tell": 4}, "mean_difference": 0.022, "mean_absolute_difference_as_percent_of_the_mean_size": 6.6, "mean_absolute_difference_in_changes_between_members_as_percent_of_their_mean_size": 11.3}, "PBEsol against r²SCAN": {"on_each_member's_sign": {"agree": 5, "disagree": 0}, "on_each_pair's_order": {"agree": 5, "disagree": 0, "too_close_to_tell": 5}, "mean_difference": 0.036, "mean_absolute_difference_as_percent_of_the_mean_size": 13.2, "mean_absolute_difference_in_changes_between_members_as_percent_of_their_mean_size": 35.8}}}, {"quantity": "N 1s binding energy from the Fermi level, in eV", "methods_and_checks": ["Plane-wave PAW DFT in VASP 6.6.1, as the difference of total energies with and without a core hole, corrected on a surface for the hole's periodic images. Each functional takes the same structure, which r²SCAN+rVV10 in our DFT code relaxed, mostly from a learned potential's proposal. Each element's binding energies are tied to one measured line, so the functionals' agreement on their size shows little, and it's their changes between members that test them. The runs have a frozen core, and on our test molecules r²SCAN's 2p shifts of Al, Si, P and S were on average 6 to 7% larger than all-electron PySCF's, by up to 0.6 eV, and some metals' were off by as large a share or more. A small shift whose initial- and final-state parts nearly cancel can be off by a larger one. A member with unlike atoms of an element gives the sort that its note names. Unless the quantity names an element, that atom can be of another element from one member to the next, as the one that binds comes first. Outside metals each face has its own zero, its vacuum level, so a change of binding energy between faces includes that of their potentials, and spectra wouldn't show it as it stands. Members can differ in their site and coverage, and their own records have the known errors."], "members": [{"member": "SiH2(NMe2)2", "note": "1s of N in SiH2(NMe2)2, bonded to 2 C and Si, and to Ru of the surface; its sort is unchecked against measurements", "r²SCAN": 398.01, "RPBE": 398.11, "PBEsol": 398.26}, {"member": "SiH2(NEt2)2", "note": "1s of N in SiH2(NEt2)2, bonded to 2 C and Si, and to Ru of the surface; its own record has a doubt; its sort is unchecked against measurements", "r²SCAN": 398.52, "RPBE": 398.58, "PBEsol": 398.71}, {"member": "SiH2(NHtBu)2", "note": "1s of N in SiH2(NHtBu)2, bonded to H, C and Si; its sort is unchecked against measurements", "r²SCAN": 397.8, "RPBE": 397.84, "PBEsol": 397.86}], "agreement": {"margin": 0.1, "all methods": {"on_each_member's_sign": {"agree": 3, "disagree": 0}, "on_each_pair's_order": {"agree": 3, "disagree": 0}}, "RPBE against r²SCAN": {"on_each_member's_sign": {"agree": 3, "disagree": 0}, "on_each_pair's_order": {"agree": 3, "disagree": 0}, "mean_difference": 0.0667, "mean_absolute_difference_as_percent_of_the_mean_size": 0.0, "mean_absolute_difference_in_changes_between_members_as_percent_of_their_mean_size": 8.3}, "PBEsol against r²SCAN": {"on_each_member's_sign": {"agree": 3, "disagree": 0}, "on_each_pair's_order": {"agree": 3, "disagree": 0}, "mean_difference": 0.167, "mean_absolute_difference_as_percent_of_the_mean_size": 0.0, "mean_absolute_difference_in_changes_between_members_as_percent_of_their_mean_size": 26.4}}}, {"quantity": "C 1s binding energy from the Fermi level, in eV", "methods_and_checks": ["Plane-wave PAW DFT in VASP 6.6.1, as the difference of total energies with and without a core hole, corrected on a surface for the hole's periodic images. Each functional takes the same structure, which r²SCAN+rVV10 in our DFT code relaxed, mostly from a learned potential's proposal. Each element's binding energies are tied to one measured line, so the functionals' agreement on their size shows little, and it's their changes between members that test them. The runs have a frozen core, and on our test molecules r²SCAN's 2p shifts of Al, Si, P and S were on average 6 to 7% larger than all-electron PySCF's, by up to 0.6 eV, and some metals' were off by as large a share or more. A small shift whose initial- and final-state parts nearly cancel can be off by a larger one. A member with unlike atoms of an element gives the sort that its note names. Unless the quantity names an element, that atom can be of another element from one member to the next, as the one that binds comes first. Outside metals each face has its own zero, its vacuum level, so a change of binding energy between faces includes that of their potentials, and spectra wouldn't show it as it stands. Members can differ in their site and coverage, and their own records have the known errors."], "members": [{"member": "SiH2(NMe2)2", "note": "1s of C in SiH2(NMe2)2, bonded to 3 H and N; the mean of 3 at 284.76 and 1 at 285.11 in r²SCAN; its sort is unchecked against measurements", "r²SCAN": 284.84, "RPBE": 284.87, "PBEsol": 284.83}, {"member": "SiH2(NEt2)2", "note": "1s of C in SiH2(NEt2)2, bonded to 2 H, N and C; the mean of 2 at 285.46 and 2 at 285.80 in r²SCAN; its own record has a doubt; its sort is unchecked against measurements", "r²SCAN": 285.63, "RPBE": 285.65, "PBEsol": 285.61}, {"member": "SiH2(NHtBu)2", "note": "1s of C in SiH2(NHtBu)2, bonded to N and 3 C; its sort is unchecked against measurements", "r²SCAN": 285.76, "RPBE": 285.81, "PBEsol": 285.79}], "agreement": {"margin": 0.1, "all methods": {"on_each_member's_sign": {"agree": 3, "disagree": 0}, "on_each_pair's_order": {"agree": 3, "disagree": 0}}, "RPBE against r²SCAN": {"on_each_member's_sign": {"agree": 3, "disagree": 0}, "on_each_pair's_order": {"agree": 3, "disagree": 0}, "mean_difference": 0.0333, "mean_absolute_difference_as_percent_of_the_mean_size": 0.0, "mean_absolute_difference_in_changes_between_members_as_percent_of_their_mean_size": 3.3}, "PBEsol against r²SCAN": {"on_each_member's_sign": {"agree": 3, "disagree": 0}, "on_each_pair's_order": {"agree": 3, "disagree": 0}, "mean_difference": 0.0, "mean_absolute_difference_as_percent_of_the_mean_size": 0.0, "mean_absolute_difference_in_changes_between_members_as_percent_of_their_mean_size": 5.4}}}]}